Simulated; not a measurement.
{"formula": "Ga1.5Rh0.5O3", "space_group": "R-3c", "property": "random alloy", "of": {"alloy": "(Ga1-xRhx)2O3", "x": 0.25}, "method": {"name": "r²SCAN on a special quasirandom cell of 120 atoms, at 0 K and without the entropy of mixing; the gap is HSE06's without spin–orbit coupling, self-consistent on one k-point, plus what a dense mesh adds in the end members, and with degenerate band edges averaged", "program": "The DFT code, and icet 4.0 for the arrangement"}, "notes": ["The distances are means over each shared site's 6 nearest atoms.", "The formation energy is relative to fcc Rh, α-Ga and O₂ molecules.", "Our list of phases has no other structure of this formula, so none was compared.", "Coordinates of k are in the reciprocal axes of the conventional cell."], "values": {"band_gap_eV": 3.5, "band_gap_with_spin_orbit_eV": 3.5, "gap_type": null, "bowing_at_this_x_eV": null, "end_members_gaps_in_this_structure_eV": {"Ga2O3": 4.62, "Rh2O3": 2.53}, "mixing_energy_meV_per_atom": 17.5, "interaction_parameter_eV_per_shared_site": 0.234, "formation_energy_eV_per_atom": -1.756, "density_g_per_cm3": 6.84, "volume_Å3_per_atom": 9.91, "volume_above_vegards_law_percent": 0.4, "mean_nearest_neighbour_distances_Å": {"Ga–O": 2.01, "Rh–O": 2.04}}, "structure": {"cell": {"a": 5.033, "c": 13.546}, "sites": [[{"Ga": 0.75, "Rh": 0.25}, "12c", 0, 0, 0.1467], ["O", "18e", 0.3035, 0, 0.25]], "relaxed_in": "r²SCAN", "starting_structure": "one between the relaxed Ga2O3 and Rh2O3, both begun in the structure of Ga2O3, which is a measured one from the Crystallography Open Database"}, "ground_state": {"method": "r²SCAN", "program": "dft", "energy_above_hull_meV_per_atom": 39}, "notes_on_the_results": {"notes": ["The valence top has only 11% of its weight at zone-boundary point k = (0, 0.5, 1), unlike an end member's, so the gap counts as neither direct nor indirect. It may be narrower in a larger cell.", "The bowing has no value, since a band edge is unlike the end members'. Taken as they stand, the gaps would give 4.61 eV.", "That figure is of the gap from zone-boundary point k = (0, 0.5, 1) to Γ, which is 4.78 eV in Ga2O3 and 3.12 in Rh2O3.", "Among measured and predicted phases the hull is of Ga2O3 (C2/m) and GaRhO3 (P6_3/mmc), and lies 21 meV per atom below the end members in this structure, from which the mixing energy is taken.", "The structure is the supercell's average, in Ga2O3's symmetry, and the atoms lie up to 0.11 Å from its sites. A learned potential took the relaxation's first steps, and DFT finished it."], "on_the_method": {"known_error": "In our tests on 13 compounds of Ru, Rh or Os without moments, to which it gave under 2.3 eV, HSE06's gap was always wider than the measured one, by 0.35 eV on average."}}, "run_times": {"this_property": ["r²SCAN single point, 9 runs (10 atoms): from 5 s (98 k-points, spin-polarised) to 11 s (8×8×8 k-mesh) on 4 vCPUs, summing to 70 s.", "r²SCAN relaxation, 3 runs (10 atoms): from 6 s (98 k-points, 5 steps) to 12 s (6×6×6 k-mesh, 6 steps) on 4 vCPUs, summing to 24 s.", "r²SCAN relaxation (120 atoms, 2×2×2 k-mesh, 4 steps): 86 s on 16 vCPUs (AMD EPYC).", "r²SCAN single point with band energies, 7 runs (10 atoms): from 4 s (98 k-points, bands at 24 k-points) to 12 s (6×6×6 k-mesh, bands at 162 k-points) on 4 vCPUs (AMD EPYC), summing to 52 s.", "r²SCAN single point with band energies (120 atoms, 1 k-point, bands at 10 k-points): 47 s on 16 vCPUs (AMD EPYC).", "The learned potential PET-MAD, first guess at the structure, which DFT may not use (10 atoms): 9 s on 4 vCPUs (Intel Xeon).", "The learned potential PET-MAD, relaxations of the shaken end members, with the choice of their supercell (120 atoms): 63 s on 4 vCPUs (AMD EPYC).", "HSE06 single point with band energies, 4 runs (10 atoms, bands at 4 k-points): from 14 s (12 k-points) to 33 s (196 k-points) on 16 vCPUs (AMD EPYC), summing to 79 s.", "icet and the learned potential PET-MAD, search for a special quasirandom structure, and its relaxation to start DFT from (120 atoms): 75 s on 4 vCPUs (AMD EPYC).", "r²SCAN+SOC single point with band energies, 2 runs (10 atoms, 12 k-points, bands at 4 k-points): 11 s each on 4 vCPUs (AMD EPYC).", "HSE06 single point with unfolded bands (120 atoms, 1 k-point, bands at 4 k-points): 26 min on 16 vCPUs (AMD EPYC).", "Together these used 8.3 vCPU-hours.", "Its runs, timed or not, include those on its pure end members."]}}